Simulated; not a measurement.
{"formula": "MnNiSb2", "space_group": "P-3m1", "property": "electric field gradients and quadrupole couplings", "method": {"name": "r²SCAN", "program": "our DFT code", "known_error": "In our tests on 74 crystals, none a known magnet or with a U, 83 quadrupole couplings lay typically 10% from the measured ones, but small ones can be far off, and in four salts with nearly degenerate d orbitals Fe's Mössbauer splittings were mostly 1.6 to 3 times too large."}, "notes": ["The gradients are for atoms at rest. Vzz is the tensor's principal value of largest size. A coupling is the size of eQVzz/h, for the isotope's tabulated quadrupole moment Q (Stone, IAEA, INDC(NDS)-0833, 2021).", "Spin–orbit coupling is left out, which can move the gradients at and beside Sb. In our tests it moved some heavy elements' by next to nothing, and Bi's in Bi₂Se₃ by over half.", "The gradient at Ni is less sure than the known error says. In our repeats of gradients over 0.3 × 10²¹ V/m² that passed our other checks, our DFT code's and VASP's sizes differed by over a quarter at 17 of 48 sites of Ni and 12 of 44 of Ir, against 4% of all others.", "The gradients are those of the magnetic state, whose order, uneven filling of the orbitals or slight distortion can give a site a gradient or an asymmetry that the structure's symmetry forbids. Where it makes a site's atoms differ, the largest is given. An NQR line leaves out the hyperfine field of that order, which would split it.", "The remaining notes are on the crystal's structure and ground state.", "r²SCAN can give a metal moments that are too large, or that the real one lacks, and can choose the wrong order."], "caution": "Some of these results are doubtful; see the notes after them.", "structure": {"cell": {"a": 4.053, "c": 5.421}, "sites": [["Mn", "1a", 0, 0, 0], ["Ni", "1b", 0, 0, 0.5], ["Sb", "2d", "1/3", "2/3", 0.2776]], "relaxed_in": "r²SCAN", "starting_structure": "a calculated one from the Materials Project"}, "values": {"sites": {"Mn": {"Vzz_1e21_V_per_m2": -3.62, "asymmetry": 0.0, "isotope": "55Mn", "quadrupole_coupling_size_MHz": 28.9, "highest_NQR_line_MHz": 8.67}, "Ni": {"Vzz_1e21_V_per_m2": -1.24, "asymmetry": 0.0, "isotope": "61Ni", "quadrupole_coupling_size_MHz": 4.87, "highest_NQR_line_MHz": 2.44}, "Sb": {"Vzz_1e21_V_per_m2": 8.93, "asymmetry": 0.0, "Vzz_axis": "along c", "isotope": "121Sb", "quadrupole_coupling_size_MHz": 117, "highest_NQR_line_MHz": 35.2}}}, "ground_state": {"method": "r²SCAN", "program": "our DFT code", "energy_above_hull_meV_per_atom": 74, "magnetic_order": "antiferromagnetic"}, "notes_on_the_results": {"notes": ["By Löwdin's projections, Sb's p orbital along the axis of Vzz holds 1.17 electrons, and the two across it 1.25 each on average. These counts move charge from anions to cations, so they compare only between sites with like neighbours, and to about 0.03 electron. In our tests an imbalance of under 0.2 electron followed the gradient poorly.", "At Mn and Ni, a coarser mesh of k-points may change the gradient by up to a quarter, or by 0.04 × 10²¹ V/m² where it is small."]}, "run_times": {"this_property": ["Our DFT code, r²SCAN single point with electric field gradients, 2 runs (8 atoms, spin-polarised): 33 s (1,458 k-points) and 60 s (3,087 k-points) on 16 vCPUs (AMD EPYC).", "Our DFT code, r²SCAN single point (8 atoms, 576 k-points, spin-polarised): 81 s on 4 vCPUs (Intel Xeon).", "Together these used 30 vCPU-minutes."]}}